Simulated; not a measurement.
{"formula": "Ge2SeS", "space_group": "R3m", "property": "piezoelectric response", "method": {"name": "r²SCAN+rVV10, from the Berry phases and stresses of strained cells, the Born charges and the vibrations at Γ, at 0 K, with the response to a field in r²SCAN", "program": "dft", "known_error": "In our tests of r²SCAN on three crystals like wurtzite, d₃₃ was 2 to 20% from the measured one, and a soft crystal's coefficients, or those whose electrons' and atoms' parts largely cancel, can be much further off."}, "notes": ["The coefficients are the independent ones of one domain, in Voigt's notation, with x along a and y in the plane of a and b. e is for a held strain, and d for a free crystal. Both change sign in the inverted crystal."], "caution": "The crystal's structure or ground state is in some doubt; see the notes after the results.", "structure": {"cell": {"a": 3.591, "c": 26.787}, "sites": [["Ge", "3a", 0, 0, 0], ["Ge", "3a", 0, 0, 0.164], ["Se", "3a", 0, 0, 0.5513], ["S", "3a", 0, 0, 0.3819]], "relaxed_in": "r²SCAN+rVV10", "starting_structure": "a calculated one from the Alexandria database"}, "values": {"largest_longitudinal_e_C_per_m2": 0.63, "largest_longitudinal_d_pC_per_N": 95.2, "largest_shear_d_pC_per_N": 93.8, "size_of_hydrostatic_d_pC_per_N": 52.4, "largest_longitudinal_g_mV_m_per_N": 709, "largest_thickness_coupling_k2_percent": 25.3, "largest_shear_thickness_coupling_k2_percent": 36.9, "largest_clamped_film_e31f_C_per_m2": 1.29, "largest_harvesting_figure_GPa": 16.2, "e_C_per_m2": {"e15": 0.08, "e22": -0.62, "e31": -0.35, "e33": 0.57}, "d_pC_per_N": {"d15": 17.1, "d22": -12.0, "d31": -21.4, "d33": 95.2}, "elastic_constants_GPa": {"C11": 79.0, "C12": 22.6, "C13": 19.2, "C33": 14.6, "C44": 9.1, "C14": -3.3}}, "ground_state": {"method": "r²SCAN+rVV10", "program": "dft", "energy_above_hull_meV_per_atom": 96, "magnetic_order": "none"}, "notes_on_the_results": {"notes": ["The longitudinal e is largest in size along (x, y, z) = (0.00, 1.00, 0.10), at −0.63 C/m². Of that, −1.04 comes from the electrons with the atoms held, and +0.41 from the atoms' shifts, to which the vibration at 189 cm⁻¹ (52% Ge and 48% Se, by kinetic energy) gives +0.23.", "A plate's most nearly longitudinal thickness vibration has a coupling k² of up to 25.3%, with the plate's normal along c. Along it, the static permittivity with the cell held is 7.4, and the stiffness against stretching is 15 GPa. A shear thickness vibration's k² is up to 36.9%, with the normal along (x, y, z) = (0.00, 0.47, 0.88). Its motion is along (x, y, z) = (0.00, −0.51, 0.86), with an e of 0.52 C/m² in size and a stiffness at zero field of 6.0 GPa. The static permittivity along that normal is 8.7.", "In a film that its substrate holds in the plane, the transverse coefficient e₃₁,f, which is the charge on its faces for a stretch in the plane, is up to 1.29 C/m² in size, with the film's normal along (x, y, z) = (0.00, −0.41, 0.91). With that normal, e₃₁,f is −1.29 C/m² for a stretch along (x, y, z) = (1.00, 0.00, 0.00), against −0.10 for one across that. Of the −1.29, −0.81 comes from the electrons with the atoms held, and −0.48 from the atoms' shifts, to which the vibration at 279 cm⁻¹ (53% Ge and 47% Se, by kinetic energy) gives −0.25. The harvesting figure e₃₁,f²/ε is up to 16.2 GPa, with the normal along (x, y, z) = (0.00, −0.39, 0.92), where the film's relative permittivity is 11.6.", "In size, the largest longitudinal d is 95.2 pC/N, along c. The largest voltage coefficient g of a plate with electrodes on its faces, which is d over the free crystal's permittivity, both along its normal, is 709 mV m/N, along c. The largest shear coefficient of any cut is 93.8 pC/N in size, with the field along (x, y, z) = (0.00, 0.62, 0.78), and the shear in a plane that contains the field. The hydrostatic coefficient, which is the polarisation that an equal pressure on all sides gives, is 52.4 pC/N in size. For a field along the polar axis, in whichever sense gives the larger result, the least of the three principal strain coefficients is −21.4 pC/N.", "The remaining notes are on the crystal's structure and ground state.", "Another structure of this formula, one from the Materials Project in space group Pmc2_1, lies 65 meV per atom below the crystal.", "In r²SCAN+rVV10, a gap as narrow as this crystal's is often half the real one, or less."]}, "run_times": {"this_property": ["r²SCAN+rVV10 finite-difference Γ-point phonons with their ground state (4 atoms, 338 k-points): 39 s on 16 vCPUs (AMD EPYC).", "r²SCAN DFPT permittivity and Born charges with their ground state (4 atoms, 338 k-points, further k-points of its own for the field's response): 65 s on 4 vCPUs (AMD EPYC).", "r²SCAN+rVV10 single point with Berry-phase polarisation, 5 runs (4 atoms, 9×9×9 k-mesh): 35 to 98 s each on 4 vCPUs, summing to 5.5 min.", "Together these used 37 vCPU-minutes."]}}